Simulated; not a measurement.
{"property": "binding of a point defect to a dislocation", "host": "GaSb", "host_structure": "zinc-blende", "dislocation": "90° Shockley partial", "burgers_vector": "1/6⟨112⟩, 2.50 Å long", "line": "⟨110⟩", "glide_plane": "{111}", "core": "Sb core", "form": "glide set, with the double-period reconstruction", "defect": "Ga vacancy", "series": ["Substitutes for Ga, and its vacancy, at the 90° Shockley partial (Sb core; double period) in GaSb, by defect", "Ga vacancy at the dislocations of GaSb, by dislocation"], "definition": "The defect's energy in the perfect crystal less that at its best place found at the core, each over the same cell without it, so that a positive value means attraction. The defect is defined by the atoms added and removed, and may take any shape. The main value has the Fermi level at the middle of each method's own gap, and on each side the charge that HSE06 makes stable there, among those found. The cores' own bands keep their filling.", "cell": "A periodic cell of 576 atoms, 17.3 Å long along the line, has two straight dislocations of opposite sign, joined by a ribbon of intrinsic stacking fault. Each lies 21 Å from the nearest other, and the cell was strained to cancel its mean stress, except along the line. The two cores are chemically unlike, and can carry opposite charges, which shifts each one's electrostatic potential. One dislocation takes the defect.", "method": "Plane-wave PAW DFT in our DFT code, at 0 K, with no vibrations or spin–orbit coupling. Every run has a cutoff of 330 eV (the middle of its fade, and below the program's default for many elements), with our DFT code's larger frozen core for Sb, and Gaussian smearing of 0.01 eV. r²SCAN relaxed the structures, at its own lattice. The values in HSE06 and a dielectric-dependent r²SCAN hybrid (6.4% exact exchange, which is 1/ε∞ in r²SCAN) are single points on those. Each supercell's energy follows our DFT code's search for lower electronic states, magnetic ones included. The reference is a perfect supercell of 576 atoms with the same length along the line. Forces are under 0.02 eV/Å, at the k-point (¼, ¼, ¼). Charged cells have Kumagai and Oba's correction, with r²SCAN's static permittivity (a mean of 16.8), and the two cells are aligned by the potential at the atoms farthest from the cores. A charge counts only where our own test finds its carriers bound to the defect, and not spread through the cell or along a core. A carrier that only a hybrid's own relaxation would trap is missed.", "search": "At the core the learned potential PET-MAD made 65 relaxations, from unlike sites and from random leaps. At each charge of the main search another learned potential relaxed 45 starts. In 48 more in all, a neighbour had filled the vacancy. DFT relaxed 12 structures: the lowest of those and some sites picked for their strain or bonding, and at other charges its own lowest and some with a bond opened. The perfect crystal was searched likewise, with 7 in DFT.", "known_errors": "This kind of calculation missed its small check against measurements. In Si, r²SCAN binds neutral O 44% and neutral B 90% more strongly than measured, and neutral Au 53% more weakly, though measurements average over sites. A weaker check of sites, mostly against images of nitride alloys, passed with 9 of 10: in eight cases in GaN, AlN and diamond (four from one experiment) r²SCAN puts the solute on the observed side of the core, as its size alone would, and in GaN it picks the dislocation that gathers more Al, but not the one that gathers more Mg. Binding energies in other hosts, and the charge levels, are unchecked. In 15 repeats, a cell with 1.8 times the atoms changed r²SCAN's binding by 0.025 eV (3%) on average, and by up to 0.08 eV (20%) for a charged dopant in GaAs. In 5, a longer line changed it by 0.016 eV (1%) on average. In 29 random cases, two searches from different seeds, one twice as wide and neither with exchanges of atoms, gave main values within 0.05 eV in 25. For a vacancy and an interstitial in SiC they differed by 0.6 and 0.7 eV (19 and 66%). In 6 cases the energy at some charge differed by over 0.1 eV, so the other charges and the levels are less sure. On 67 bindings in 14 semiconductors, r²SCAN in VASP differed by 0.024 eV (2%) on average, and at most by 0.18 eV (43%), for Cu in InP. That leaves out five in which VASP ended in another spin state, and those in which it gave no value. In 58 tests of r²SCAN, PBEsol and RPBE on small cells, these settings gave forces within 0.5% of those at 600 eV with the default cores.", "doubts": ["A charged defect's binding here includes the electrostatic potential of a charged line, which depends on the distance to the other core, and in a real crystal on its screening.", "Some of these results are doubtful; see the notes after them."], "charge": {"at_the_core": -3, "in_the_perfect_crystal": -3}, "binding_energy_eV": {"r²SCAN": 1.54, "HSE06": 1.62, "dielectric-dependent r²SCAN hybrid": 1.6}, "agreement": "All find attraction. They span 0.08 eV, or 5% of their mean size.", "by_charge": {"+1": {"r²SCAN at the core": "not calculated", "r²SCAN in the perfect crystal": "2 Ga + 1 Sb at 2.09–2.32 Å from the defect's middle, 0.0 μB, and metastable, as freeing carriers to a band gains 0.60 eV"}, "0": {"r²SCAN at the core": "leaves holes in a band", "r²SCAN in the perfect crystal": "4 Sb at 2.33–2.36 Å from the defect's middle, 1.0 μB"}, "−1": {"r²SCAN at the core": "leaves holes in a band", "r²SCAN in the perfect crystal": "4 Sb at 2.32–2.35 Å from the defect's middle, 0.0 μB"}, "−2": {"r²SCAN at the core": "leaves holes in a band", "r²SCAN in the perfect crystal": "4 Sb at 2.32–2.35 Å from the defect's middle, 1.0 μB"}, "−3": {"r²SCAN at the core": "4 Sb at 2.16–2.50 Å from the defect's middle, 0.0 μB", "r²SCAN in the perfect crystal": "4 Sb at 2.32 Å from the defect's middle, 0.0 μB", "binding_eV": {"r²SCAN": 1.54, "HSE06": 1.62}}}, "charge_levels": {"about": "Transitions between the charges that count, in eV above the perfect crystal's valence edge, so with no shallow, hydrogen-like ones. HSE06 has only the charges that r²SCAN makes stable in or near its gap, at the core or in the crystal. The core's are given only within the window in which the clean core stays neutral, as judged by the clean array's bands and by opening a bond to trap two carriers. Here it's narrowed by a deeper trap, which separate runs found by relaxing a guest's charged form without the guest.", "r²SCAN": {"crystal's_gap": 0.42, "in_the_perfect_crystal": {"0/−1": 0.06, "−1/−2": 0.15, "−2/−3": 0.28}, "window": [0.07, 0.2], "at_the_core": "none found", "binding_eV_with_the_Fermi_level_at_the_window's_ends": [1.25, 1.46]}, "HSE06": {"crystal's_gap": 0.78, "in_the_perfect_crystal": {"0/−1": 0.11, "−1/−2": 0.21, "−2/−3": 0.38}, "window": [0.1, 0.42], "at_the_core": "none found", "binding_eV_with_the_Fermi_level_at_the_window's_ends": [1.23, 1.62]}}, "by_place": {"about": "r²SCAN's binding at each unlike place that it relaxed, with the charge −3 there and in the perfect crystal.", "columns": ["x from the core's middle (Å)", "y", "the clean site's volume (% over the crystal's)", "nearest atoms", "binding (eV)"], "rows": [[1.1, 0.3, 2.3, "4 Sb at 2.16–2.50 Å from the defect's middle", 1.54], [-0.6, 0.2, 2.0, "4 Sb at 2.18–2.53 Å from the defect's middle", 1.53], [4.5, 0.2, 5.1, "4 Sb at 2.16–2.59 Å from the defect's middle", 1.27], [11.6, 10.9, 0.1, "4 Sb at 2.30–2.33 Å from the defect's middle", 0.05, "between the dislocations"]]}, "structures_in_r²SCAN": {"about": "Of the main states. Atoms are given in Å from the middle of the defect, with z along the line, and at the core y normal to {111}. The crystal's nearest neighbours are 2.66 Å apart.", "clean_core": {"period_ang": 8.67, "in_8.67_ang_of_line": {"rings_of_3_4_5_or_7_atoms": {"5": 4, "7": 8}, "atoms_without_their_four_usual_neighbours": {"Sb bonded to 3 Ga and 1 Sb": 4}}, "shortest_and_longest_bonds_ang": {"Ga–Sb": [2.6, 2.78], "Sb–Sb": [2.91, 2.91]}, "least_and_greatest_bond_angle_deg": [95, 134]}, "at_the_core": {"ang_from_the_core's_middle": 1.2, "side": "level with its middle", "clean_site's_Voronoi_volume_percent_over_the_crystal's": 2.3, "clean_site's_neighbours": {"Sb": 4}, "electron's_potential_energy_at_the_clean_site_over_the_far_atoms'_eV": -0.33, "nearest_atoms": "4 Sb at 2.16–2.50 Å from the defect's middle", "ang_off_its_site": 0.0, "host_atoms_that_moved_over_0.3_bonds": 0, "moment_added_to_the_cell_muB": 0.0, "charge_correction_eV": 0.35, "atoms": ["Sb -1.05 -0.98 -1.61", "Sb -0.13 -0.99 2.24", "Sb 2.15 -1.10 -0.54", "Sb -0.89 2.31 -0.37", "Ga 1.58 3.37 -0.44", "Ga 3.54 -0.14 1.51", "Ga -0.71 -3.58 1.89", "Sb -3.94 -1.08 -0.62", "Sb 3.03 2.51 1.68", "Ga 3.36 -0.12 -2.64", "Ga -2.14 3.41 1.70", "Ga -0.88 -3.57 -2.40", "Ga -1.56 -0.13 -4.15", "Sb 2.38 -1.17 3.66", "Ga -1.57 -0.17 4.27", "Ga 2.76 -3.66 -0.46", "Sb 0.34 -4.65 -0.31", "Sb 3.02 2.54 -2.60", "Ga -2.14 3.47 -2.41"]}, "in_the_perfect_crystal": {"nearest_atoms": "4 Sb at 2.32 Å from the defect's middle", "ang_off_its_site": 0.0, "host_atoms_that_moved_over_0.3_bonds": 0, "moment_added_to_the_cell_muB": 0.0, "charge_correction_eV": 0.36, "atoms": ["Sb 1.09 -0.78 -1.89", "Sb 1.09 -0.78 1.89", "Sb -2.19 -0.78 0.00", "Sb 0.00 2.32 0.00", "Ga -3.69 -0.06 -2.05", "Ga -1.18 3.49 2.05", "Ga 3.62 -0.06 2.17", "Ga -3.69 -0.06 2.05", "Ga 2.36 3.50 0.00", "Ga -1.18 3.50 -2.05", "Ga 3.62 -0.06 -2.18", "Ga 0.08 -0.06 -4.22", "Ga 1.26 -3.39 -2.18", "Ga -2.51 -3.40 0.00", "Ga 0.08 -0.06 4.22", "Ga 1.26 -3.40 2.18"]}}, "notes_on_the_results": {"doubts": ["In r²SCAN the clean cell would itself take up charge at that Fermi level, so the neutral line isn't the true reference there.", "Our DFT code warned of gap_may_close in HSE06 and the dielectric-dependent r²SCAN hybrid."]}, "run_times": ["r²SCAN relaxation of the host alone in the dipole's cell, with a search for lower electronic states, in our DFT code (576 atoms): 64 s on one H100.", "a search of a defect's sites and shapes, with the learned potential PET-MAD, 2 runs (576 atoms): 194 to 250 s each on 16 vCPUs (AMD EPYC).", "r²SCAN relaxation of the defect in the dipole's cell, with a search for lower electronic states, in our DFT code, 12 runs (575 atoms): 62 to 236 s each on one H100.", "relaxations with a learned potential, and not DFT, 16 runs (575 atoms): 2 to 9 s each on one shared H100.", "HSE06 single point of the defect in the dipole's cell, with a search for lower electronic states, in our DFT code (575 atoms): 148 s on one H100.", "HSE06 single point of the host alone in the dipole's cell, with a search for lower electronic states, in our DFT code (576 atoms): 132 s on one H100.", "r²SCAN relaxation of carriers that the clean core traps, in the dipole's cell, with a search for lower electronic states, in our DFT code, 2 runs (576 atoms): 67 to 74 s each on one H100.", "HSE06 single point of carriers that the clean core traps, in the dipole's cell, with a search for lower electronic states, in our DFT code (576 atoms): 142 s on one H100.", "dielectric-dependent r²SCAN hybrid single point of the defect in the dipole's cell, with a search for lower electronic states, in our DFT code (575 atoms): 174 s on one H100.", "dielectric-dependent r²SCAN hybrid single point of the host alone in the dipole's cell, with a search for lower electronic states, in our DFT code (576 atoms): 180 s on one H100.", "r²SCAN relaxation of the host alone in the perfect supercell, with a search for lower electronic states, in our DFT code (576 atoms): 57 s on one H100.", "r²SCAN relaxation of the defect in the perfect supercell, with a search for lower electronic states, in our DFT code, 7 runs (575 atoms): 61 to 160 s each on one H100.", "HSE06 single point of the defect in the perfect supercell, with a search for lower electronic states, in our DFT code, 4 runs (575 atoms): 146 to 816 s each on one H100.", "HSE06 single point of the host alone in the perfect supercell, with a search for lower electronic states, in our DFT code (576 atoms): 136 s on one H100.", "dielectric-dependent r²SCAN hybrid single point of the defect in the perfect supercell, with a search for lower electronic states, in our DFT code (575 atoms): 176 s on one H100.", "dielectric-dependent r²SCAN hybrid single point of the host alone in the perfect supercell, with a search for lower electronic states, in our DFT code (576 atoms): 161 s on one H100."]}